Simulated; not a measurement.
{"formula": "KTlV2Br8", "space_group": "R-3", "property": "effective masses", "method": {"name": "r²SCAN+U+rVV10 without spin–orbit coupling or phonons, as the bare bands' conductivity masses, averaged over each edge's carriers at 300 K", "program": "The DFT code and BoltzTraP2 26.3.1"}, "notes": ["A carrier's mass is the harmonic mean over directions.", "The distance to the next band is the least at one k-point, among the states within 0.1 eV of the edge.", "The moments are held in their order, which a real crystal may have lost at 300 K. Another order, even of nearly the same energy, can halve or double a heavy mass.", "Values are capped at 50 mₑ. A heavier mass is only rough, and the interpolation's noise can make it far too light.", "These masses can depend strongly on the U, and with the same U two codes differed by a quarter in one of our tests. Real carriers in such a crystal may hop as small polarons, which are left out.", "Coordinates of k are in the reciprocal axes of the conventional cell.", "The remaining notes are on the crystal's structure and ground state.", "In our tests on five chlorides and bromides, the gap in r²SCAN with a U was up to 1.5 eV too narrow.", "r²SCAN+U+rVV10 can choose the wrong magnetic order, or give one to a crystal that really has none."], "caution": "Some of these results are doubtful; see the notes after them.", "structure": {"cell": {"a": 7.066, "c": 28.214}, "sites": [["K", "3a", 0, 0, 0], ["Tl", "3b", 0, 0, 0.5], ["V", "6c", 0, 0, 0.242], ["Br", "6c", 0, 0, 0.1583], ["Br", "18f", 0.0132, 0.3964, 0.0643]], "relaxed_in": "r²SCAN+U+rVV10 (U = 1 eV on V)", "starting_structure": "a calculated one from the Alexandria database"}, "values": {"electron_mass_mₑ": 15, "electron_masses_by_direction_mₑ": {"in the ab plane": 10, "along c": "over 50"}, "electron_density_of_states_mass_mₑ": 16, "effective_density_of_conduction_states_at_300_K_per_cm3": 1.5e+21, "conduction_bottom_at": "zone-boundary point k = (0.5, 0, 0.5)", "distance_to_the_next_conduction_band_of_its_spin_eV": 0.03, "hole_mass_mₑ": 13, "hole_masses_by_direction_mₑ": {"in the ab plane": 15, "along c": 11}, "hole_density_of_states_mass_mₑ": 13, "effective_density_of_valence_states_at_300_K_per_cm3": 1.1e+21, "valence_top_at": "zone-boundary point k = (0.5, 0, 0.5)", "distance_to_the_next_valence_band_of_its_spin_eV": 0.0}, "ground_state": {"method": "r²SCAN+U+rVV10", "program": "dft", "energy_above_hull_meV_per_atom": 91, "magnetic_order": "antiferromagnetic", "kind_of_order_is_decided_in_this_method": false}, "notes_on_the_results": {"notes": ["Electrons, whose edge lies at the zone-boundary point k = (0.5, 0, 0.5): 10.4 mₑ in the ab plane and 780 along c, with a harmonic mean of 15.5. Their density-of-states mass, with all bands and valleys, is 15.6 mₑ. At the edge's own wavevector, the next band of its spin lies 0.12 eV higher. Among the states within 0.1 eV of the edge, that vertical distance falls to about 0.03 eV.", "The remaining notes are on the crystal's structure and ground state.", "The magnetic order is undecided, since the lowest states are too close to rank with confidence.", "The gap depends on the order: in r²SCAN+U+rVV10 and on the same k-points, another state, with a net moment of 4.0 μB per formula unit, has a gap that is 0.13 eV narrower."], "on_the_method": {"known_error": "We have no test on magnets or on bands as narrow as its electrons' and holes', whose masses depend strongly on the functional and the U, and whose real carriers often hop as small polarons."}}, "run_times": {"this_property": ["r²SCAN+U+rVV10 single point with band energies, 4 runs (12 atoms, 108 k-points, spin-polarised): from 39 s (bands at 35 k-points) to 88 s (bands at 320 k-points) on 16 vCPUs (Intel Xeon), summing to 4.2 min.", "BoltzTraP2, band interpolation and Boltzmann transport (12 atoms, 10 bands, 204 irreducible k-points): 4 s on 4 vCPUs (AMD EPYC).", "Together these used 67 vCPU-minutes."]}}